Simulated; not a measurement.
{"formula": "Er2Mg2Ru", "space_group": "I4/mmm", "property": "optical response and colour of a metal", "method": {"name": "r²SCAN", "program": "our DFT code", "known_error": "In our tests on 21 metals, its reflectance near 633 nm missed the measured one by 4 percentage points in the median, but by 19 to 28 in copper, TiN and AuAl₂, and in an earlier test by 38 in VN."}, "notes": ["The spectrum is that of independent particles, without local fields or spin–orbit coupling. The free electrons' damping isn't calculated, but taken as 0.1 eV. The transitions between bands are smeared by 0.1 eV, and their lifetimes, which would smooth peaks and dips, are left out.", "A reflectance is a flat surface's at normal incidence, and the colour is that of its mirror reflection in daylight. They and ε are means over polarisations. The film is free-standing and has that mean ε, and the sunlight is AM1.5G. The sphere is far smaller than the wavelength, and a value for a range is a mean over photon energy.", "The 4f electrons of Er are held in the core, so every transition from or to them is missing.", "The lowest plasmon is taken as the first energy at which ε₁ rises through zero with an ε₂ under 2, or under 5 if that zero is sharp. The strongest peak of energy loss can lie far higher. Over 8 eV ε₁ often grazes zero, so the plasmon can be many eV wide, and another zero could have counted. Its energy hasn't been tested against measurement.", "The remaining notes are on the crystal's structure and ground state.", "Er is calculated as trivalent, with its 4f electrons held in the core, so their moment and levels are left out. Its PAW file is pslibrary's, regenerated with an added f projector that was set by agreement with VASP."], "values": {"unscreened_plasma_energy_of_free_electrons_eV": 4.67, "least_unscreened_plasma_energy_over_polarisations_eV": 4.36, "polarisation_of_plasmon_and_onset": "along c", "lowest_plasmon_eV": 12.32, "interband_onset_eV": null, "reflectance_percent": {"450 nm": 58, "550 nm": 56, "633 nm": 60, "650 nm": 61}, "permittivity_at_633_nm": {"ε1": -6.6, "ε2": 20}, "interband_ε2": {"0.5 eV": 27, "0.75 eV": 21, "1 eV": 25, "1.25 eV": 32, "1.5 eV": 28, "2 eV": 19, "3 eV": 9.9, "5 eV": 6.6}, "plasmonic_quality_−ε1/ε2_at_633_nm": 0.33, "colour_CIELAB": {"L*": 81, "a*": 2, "b*": 0, "C*": 2}, "sunlight_absorbed_by_an_opaque_piece_percent": 39, "daylight_through_a_10_nm_film_percent": 25, "width_of_hyperbolic_range_eV": 0.0, "absorption_of_a_small_sphere_in_water_um2_per_um3": {"400 to 700 nm": 18, "700 to 1350 nm": 5.0}, "mean_interband_ε2_from_800_to_2500_nm": 26}, "structure": {"cell": {"a": 3.38, "c": 20.193}, "sites": [["Er", "4e", 0, 0, 0.4201], ["Mg", "4e", 0, 0, 0.2021], ["Ru", "2a", 0, 0, 0]], "relaxed_in": "r²SCAN", "starting_structure": "a calculated one from the Materials Project"}, "ground_state": {"method": "r²SCAN", "program": "our DFT code", "energy_above_hull_meV_per_atom": 0, "magnetic_order_without_4f_moments": "none"}, "notes_on_the_results": {"notes": ["The free electrons' plasma energy is 4.67 eV (4.4 across c and 5.2 along c). The plasmon is given for light polarised along c, where the crystal conducts best. With the transitions between bands, the lowest plasmon lies at 12.32 eV, where that polarisation's ε₁ rises through zero and ε₂, with the free electrons' part, is 0.45.", "Up to 8 eV, the mean ε₂ of the transitions between bands has a local peak of 32 at 1.3 eV. For light polarised along c, the ε₂ of the transitions between bands is already over 1 at 0.3 eV, the lowest energy that is looked at, so no onset is given. A clear window, in which it stays under 1 just above the plasmon, is looked for only where the plasmon lies under 5 eV.", "At 633 nm, depending on the polarisation, it reflects 58% across c and 65% along c, a contrast of 6 points by the unrounded values.", "The absorption of a small sphere of it in water has no strong, clear peak between 0.5 and 5 eV, but rises to 81 μm² per μm³ by 5 eV. The sphere's plasmon needs ε₁ near −3.5 and a small ε₂.", "From 0.91 eV to 1.30 eV, ε₁ is negative for one polarisation and positive for another. But to count as hyperbolic it has to be larger in size than ε₂ in both, and no such range is 0.05 eV wide. Within that stretch it comes nearest at 1.00 eV, where ε is 9.1 + 27i across c and −9.5 + 27i along c."]}, "run_times": {"this_property": ["Our DFT code, r²SCAN single point with independent-particle optics (5 atoms, 675 k-points, 48 empty bands): 3.5 min on 4 vCPUs (AMD EPYC)."]}}